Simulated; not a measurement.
{"material": "amorphous SiO₂/largely crystalline HfO₂ with an oxide layer of 75% Mg and 25% Ca", "family": "dipole layers between amorphous silica and largely crystalline hafnia", "design": {"dopant": "Mg", "codopant": "Ca", "share": 25}, "added_cations_1e14_per_cm2": {"Ca": 1.81, "Mg": 5.44}, "method": "Learned potentials made this structure. NEP89 quenched the two films, and PET-MAD relaxed them, and then, with every mass set to 25 u, melted the middle of the stack at 5000 K, held it at 3200 K for 4.5 ps, cooled it to 1400 K in 9 ps and then to 100 K, and relaxed it. r²SCAN at 500 eV (PAW, Γ point, dipole correction) then relaxed it for up to 12 steps, towards 0.12 eV/Å. Atoms tagged 0 stayed where the potentials put them, and those tagged 2 moved as one body. The undoped stacks' and crystalline oxides' values were calculated beforehand in the DFT code, with the same PAW files. A threshold shift is the vacuum step of a blank, which is the same stack with a layer of HfO₂, less this stack's.", "check_against_measurements": "This method missed its check: for six elements, differences between mean shifts were 0.32 V off, where 0.25 was allowed and predicting no change gives 0.44. That supports a large change's direction, and not its size. The other quantities are unchecked. No measured shift was compared for Ca.", "limits": "There is no silicon channel, gate metal or fixed charge, and the layer was put at the interface by hand. The potentials have no explicit long-range electrostatics. PET-MAD's energies favour large dipoles more than r²SCAN's do, so it probably exaggerates differences between layers. The slab's free faces can set its gap. The melt's height is fixed by an assumed volume for each oxide, which the added thickness mostly repeats.", "note": "This is one small glass. Its step scatters from glass to glass by 0.6 to 1.2 V, depending on the layer, so only the mean of many is a prediction. A state's shares are as the DFT code divides it among the atoms, and another division would give other shares.", "zero_of_the_shifts": "The blank only adds HfO₂ to HfO₂, which should shift nothing, yet its vacuum step lies 0.26 ± 0.05 V from that of the stack with no layer, for an unknown cause. So the zero of these shifts is unsure by about that much, and those from the blank were mostly more negative than the measured ones.", "threshold_shift_of_all_cells_V": {"mean": -0.391, "standard_error": 0.074, "cells": 128, "mean_from_the_stack_with_no_layer": -0.126}, "r2SCAN": {"vacuum_step_hafnia_less_silica_eV": -0.058, "slab_gap_eV": 3.77, "highest_filled_state_shares": {"O": 0.95, "Si": 0.0, "Hf": 0.05, "Mg": 0.0, "Ca": 0.0}, "lowest_empty_state_shares": {"O": 0.61, "Si": 0.25, "Hf": 0.03, "Mg": 0.1, "Ca": 0.01}, "threshold_shift_V": -1.582, "largest_force_left_eV_per_angstrom": 0.067, "dopants": {"Ca": {"effective_coordination_number": 4.73, "oxygen_bond_angstrom": 2.34, "share_of_its_oxygens_on_Si": 0.6, "share_of_its_oxygens_on_Hf": 0.5}, "Mg": {"effective_coordination_number": 3.74, "oxygen_bond_angstrom": 1.987, "share_of_its_oxygens_on_Si": 0.89, "share_of_its_oxygens_on_Hf": 0.17}}, "Si_O_Si_bridges": 38, "oxygens_on_one_Si": 19, "O_O_bonds": 0}, "HSE06_on_that_structure": {"vacuum_step_hafnia_less_silica_eV": -0.138, "slab_gap_eV": 4.819}, "structure_from_the_learned_potentials": {"cell_angstrom": [10.5, 10.5, 28.0], "elements": "O O Si O Si O Si O O O O Si O Si O O Si O O O O O O Si O O O O Si O O O Si Si Si O O Si O O Si O Si O O Si Si O O Si O Si Si O Si Si O O O O O O O O O O O Si O O Si Si O O Hf Hf O O O Hf Hf O O O O Hf Hf O Hf O Hf Hf O O O O O O O Hf Hf O O O O O O O O O Hf Hf O O O Hf Hf O O Hf O Hf O O O O Hf O Hf Hf O Hf Hf O O O O O Hf O Hf O O O O Mg Ca O O O Mg Mg O Mg O Ca O Mg Mg O", "tags": "0000110011101101010100000011000010000101101100111010111101000110010010101112212211121221222121112122111121111221121212222122211122211222121212211111111111111111", "positions_angstrom": [[2.664, 7.051, 7.363], [5.564, 3.476, 7.835], [6.219, 0.589, 6.865], [2.446, 10.055, 8.775], [4.635, 4.297, 11.749], [6.834, 9.825, 9.825], [6.163, 3.412, 6.334], [1.375, 8.033, 5.33], [5.013, 7.809, 12.141], [6.902, 6.854, 9.972], [0.723, 9.031, 10.376], [8.824, 4.387, 7.152], [3.534, 5.49, 11.722], [6.567, 9.731, 14.408], [7.292, 1.156, 7.977], [8.364, 4.231, 10.972], [5.41, 6.345, 5.841], [4.011, 7.477, 9.49], [6.736, 7.254, 5.531], [9.434, 0.023, 9.181], [0.376, 8.959, 7.582], [8.032, 5.595, 7.832], [9.531, 3.603, 8.393], [0.558, 3.048, 8.415], [3.46, 4.846, 8.413], [6.916, 9.828, 6.13], [4.478, 3.086, 12.822], [5.991, 4.995, 12.264], [0.179, 8.973, 5.984], [4.008, 6.889, 5.147], [3.392, 2.081, 8.435], [5.607, 4.732, 5.517], [0.693, 3.116, 11.48], [7.649, 8.38, 6.322], [3.836, 6.4, 8.29], [9.908, 4.815, 6.012], [5.872, 1.86, 5.868], [0.884, 9.72, 15.701], [5.21, 6.528, 7.439], [0.319, 4.737, 11.608], [8.306, 2.699, 11.579], [7.77, 8.082, 7.933], [3.587, 6.881, 12.591], [9.496, 6.369, 9.731], [9.162, 8.438, 5.685], [3.307, 0.58, 7.812], [8.107, 6.747, 8.934], [2.513, 10.197, 18.466], [9.868, 2.245, 11.792], [0.934, 4.253, 5.906], [1.802, 2.362, 12.393], [4.21, 3.451, 8.698], [7.817, 0.487, 9.396], [4.552, 1.741, 17.179], [0.349, 9.73, 9.007], [4.986, 9.414, 12.657], [0.987, 2.714, 5.285], [4.507, 3.428, 10.326], [1.383, 4.032, 7.436], [1.86, 5.415, 5.273], [4.829, 0.07, 7.561], [1.137, 2.932, 9.903], [7.737, 1.717, 10.444], [2.594, 0.757, 6.357], [7.766, 3.491, 6.353], [6.716, 0.288, 15.619], [0.278, 0.039, 5.477], [2.464, 6.873, 5.743], [3.899, 10.239, 11.794], [0.528, 1.597, 7.666], [9.396, 5.481, 11.155], [1.073, 1.298, 6.136], [6.523, 3.396, 15.566], [5.095, 7.019, 19.258], [3.141, 6.968, 16.017], [2.459, 8.723, 22.433], [0.989, 8.726, 21.039], [4.687, 8.171, 16.953], [8.959, 8.734, 20.832], [2.461, 1.721, 22.432], [9.39, 8.869, 18.623], [7.593, 2.608, 12.997], [7.125, 5.023, 18.169], [1.313, 10.474, 22.853], [9.839, 3.519, 19.12], [2.46, 5.219, 22.43], [10.377, 3.472, 21.317], [10.44, 3.233, 14.555], [7.714, 5.224, 22.417], [3.758, 6.972, 22.802], [5.123, 6.973, 21.327], [2.631, 1.458, 17.667], [3.757, 10.472, 22.808], [7.078, 2.134, 18.112], [10.177, 6.748, 14.497], [3.735, 6.583, 14.157], [8.96, 1.723, 20.835], [9.658, 1.726, 16.841], [0.992, 5.222, 21.034], [5.121, 10.473, 21.329], [3.302, 4.956, 18.757], [0.341, 10.108, 14.203], [5.139, 10.103, 19.072], [10.08, 6.978, 19.186], [3.706, 8.727, 20.846], [4.845, 3.728, 19.197], [9.508, 5.502, 16.72], [2.263, 3.338, 18.285], [7.836, 8.742, 14.497], [6.235, 8.724, 21.033], [5.124, 3.472, 21.326], [8.659, 7.378, 15.695], [2.641, 6.897, 18.204], [6.237, 1.721, 21.04], [10.323, 0.055, 19.206], [10.378, 6.973, 21.315], [3.673, 8.607, 18.757], [9.01, 6.976, 22.785], [6.567, 10.471, 22.851], [7.712, 8.724, 22.418], [8.963, 5.225, 20.832], [0.268, 5.006, 15.284], [1.313, 3.473, 22.853], [9.008, 10.476, 22.795], [3.709, 1.72, 20.846], [1.639, 0.715, 16.034], [9.047, 5.274, 18.679], [10.146, 9.045, 16.652], [7.715, 1.722, 22.422], [10.375, 10.476, 21.32], [3.757, 3.469, 22.802], [6.12, 6.756, 17.468], [9.074, 1.603, 18.602], [6.237, 5.224, 21.032], [6.568, 3.477, 22.848], [1.316, 6.97, 22.848], [2.006, 5.331, 16.016], [9.008, 3.475, 22.788], [6.179, 0.409, 17.62], [3.709, 5.219, 20.846], [5.827, 3.57, 17.373], [0.991, 1.724, 21.037], [6.569, 6.975, 22.846], [7.954, 7.682, 17.685], [6.48, 10.126, 12.775], [2.714, 8.802, 10.454], [0.12, 8.234, 12.67], [7.919, 10.262, 18.394], [8.832, 6.577, 12.182], [2.354, 7.8, 12.165], [3.569, 1.677, 11.889], [6.86, 6.664, 11.91], [6.935, 6.47, 15.644], [0.9, 1.589, 14.148], [4.961, 9.245, 14.317], [8.374, 2.144, 15.131], [1.997, 8.533, 15.702], [5.832, 8.33, 9.285], [6.15, 3.65, 13.733], [4.572, 5.308, 17.082]]}, "structure_after_r2SCAN": {"cell_angstrom": [10.5, 10.5, 28.0], "elements": "O O Si O Si O Si O O O O Si O Si O O Si O O O O O O Si O O O O Si O O O Si Si Si O O Si O O Si O Si O O Si Si O O Si O Si Si O Si Si O O O O O O O O O O O Si O O Si Si O O Hf Hf O O O Hf Hf O O O O Hf Hf O Hf O Hf Hf O O O O O O O Hf Hf O O O O O O O O O Hf Hf O O O Hf Hf O O Hf O Hf O O O O Hf O Hf Hf O Hf Hf O O O O O Hf O Hf O O O O Mg Ca O O O Mg Mg O Mg O Ca O Mg Mg O", "tags": "0000110011101101010100000011000010000101101100111010111101000110010010101112212211121221222121112122111121111221121212222122211122211222121212211111111111111111", "positions_angstrom": [[2.664, 7.051, 7.363], [5.564, 3.476, 7.835], [6.219, 0.589, 6.865], [2.446, 10.055, 8.775], [4.738, 4.368, 11.714], [6.858, 9.839, 9.822], [6.163, 3.412, 6.334], [1.375, 8.033, 5.33], [5.207, 7.933, 11.965], [7.0, 6.855, 9.995], [0.779, 9.031, 10.364], [8.824, 4.387, 7.152], [3.679, 5.592, 11.629], [6.826, 9.836, 14.22], [7.292, 1.156, 7.977], [8.501, 4.255, 10.921], [5.41, 6.345, 5.841], [4.032, 7.489, 9.472], [6.736, 7.254, 5.531], [9.463, 0.005, 9.18], [0.376, 8.959, 7.582], [8.032, 5.595, 7.832], [9.531, 3.603, 8.393], [0.558, 3.048, 8.415], [3.46, 4.846, 8.413], [6.916, 9.828, 6.13], [4.576, 3.179, 12.806], [6.123, 5.041, 12.169], [0.179, 8.973, 5.984], [4.008, 6.889, 5.147], [3.392, 2.081, 8.435], [5.607, 4.732, 5.517], [0.797, 3.146, 11.45], [7.649, 8.38, 6.322], [3.836, 6.4, 8.29], [9.908, 4.815, 6.012], [5.872, 1.86, 5.868], [1.15, 9.805, 15.552], [5.21, 6.528, 7.439], [0.446, 4.77, 11.545], [8.427, 2.72, 11.509], [7.77, 8.082, 7.933], [3.802, 6.997, 12.478], [9.588, 6.387, 9.656], [9.162, 8.438, 5.685], [3.307, 0.58, 7.812], [8.165, 6.756, 8.918], [2.788, 10.316, 18.306], [9.982, 2.251, 11.728], [0.934, 4.253, 5.906], [1.946, 2.413, 12.314], [4.21, 3.451, 8.698], [7.853, 0.487, 9.382], [4.807, 1.839, 17.01], [0.39, 9.732, 9.003], [5.216, 9.545, 12.489], [0.987, 2.714, 5.285], [4.529, 3.425, 10.324], [1.383, 4.032, 7.436], [1.86, 5.415, 5.273], [4.829, 0.07, 7.561], [1.198, 2.943, 9.866], [7.822, 1.754, 10.383], [2.594, 0.757, 6.357], [7.766, 3.491, 6.353], [6.975, 0.398, 15.425], [0.278, 0.039, 5.477], [2.464, 6.873, 5.743], [4.098, 10.35, 11.65], [0.528, 1.597, 7.666], [9.523, 5.512, 11.094], [1.073, 1.298, 6.136], [6.788, 3.531, 15.44], [5.347, 7.119, 19.069], [3.41, 7.065, 15.862], [2.701, 8.833, 22.247], [1.231, 8.836, 20.853], [4.963, 8.285, 16.772], [9.202, 8.844, 20.646], [2.703, 1.832, 22.246], [9.641, 8.97, 18.458], [7.703, 2.625, 12.916], [7.376, 5.118, 17.995], [1.556, 10.585, 22.667], [10.077, 3.625, 18.925], [2.702, 5.33, 22.244], [10.619, 3.583, 21.131], [10.648, 3.343, 14.37], [7.956, 5.335, 22.231], [4.0, 7.082, 22.616], [5.365, 7.084, 21.141], [2.895, 1.574, 17.512], [3.999, 10.583, 22.622], [7.34, 2.22, 17.922], [10.431, 6.848, 14.332], [4.073, 6.683, 14.016], [9.202, 1.834, 20.649], [9.952, 1.793, 16.661], [1.234, 5.332, 20.848], [5.363, 10.584, 21.143], [3.561, 5.077, 18.59], [0.575, 10.198, 14.073], [5.405, 10.206, 18.892], [10.331, 7.08, 19.005], [3.948, 8.838, 20.66], [5.085, 3.833, 19.025], [9.772, 5.595, 16.544], [2.52, 3.463, 18.104], [8.091, 8.838, 14.302], [6.478, 8.835, 20.847], [5.366, 3.583, 21.14], [8.916, 7.477, 15.537], [2.9, 7.012, 18.012], [6.48, 1.832, 20.854], [10.569, 0.157, 19.02], [10.621, 7.084, 21.129], [3.942, 8.723, 18.581], [9.253, 7.087, 22.599], [6.81, 10.582, 22.665], [7.955, 8.835, 22.232], [9.206, 5.336, 20.646], [0.519, 5.11, 15.102], [1.555, 3.584, 22.667], [9.251, 10.587, 22.609], [3.952, 1.831, 20.66], [1.921, 0.794, 15.878], [9.294, 5.382, 18.509], [10.419, 9.125, 16.49], [7.957, 1.833, 22.236], [10.617, 10.587, 21.134], [4.0, 3.579, 22.616], [6.38, 6.848, 17.287], [9.324, 1.706, 18.415], [6.48, 5.335, 20.846], [6.81, 3.587, 22.662], [1.558, 7.081, 22.662], [2.268, 5.437, 15.787], [9.25, 3.585, 22.602], [6.435, 0.496, 17.435], [3.952, 5.33, 20.66], [6.075, 3.662, 17.235], [1.234, 1.835, 20.851], [6.812, 7.086, 22.66], [8.211, 7.761, 17.512], [6.72, 10.232, 12.591], [2.786, 8.86, 10.415], [0.285, 8.344, 12.598], [8.172, 10.35, 18.178], [8.978, 6.611, 12.122], [2.544, 7.909, 12.131], [3.724, 1.79, 11.763], [7.022, 6.72, 11.938], [7.198, 6.574, 15.45], [1.121, 1.67, 14.091], [5.21, 9.369, 14.144], [8.608, 2.267, 15.007], [2.273, 8.631, 15.53], [5.87, 8.298, 9.384], [6.296, 3.706, 13.645], [4.829, 5.411, 16.904]]}, "run_times": ["melt and quench of 2 cells with the learned potential PET-MAD, 64 runs (160 atoms): 2,763 to 6,867 s each on 4 vCPUs (AMD EPYC).", "r²SCAN relaxation, 128 runs (160 atoms): 96 to 1,149 s each on 16 vCPUs (AMD EPYC, Intel Xeon).", "HSE06 single point, 4 runs (160 atoms): 396 to 776 s each on 16 vCPUs (AMD EPYC, Intel Xeon)."]}